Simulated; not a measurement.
{"formula": "CsCuScS3", "space_group": "Cmcm", "property": "magnetic ground state among collinear orders", "method": {"name": "r²SCAN", "program": "dft", "known_error": "On metals with no moment on V to Ni or in an f shell in our tests, it told rightly whether a magnet has a net moment or is an antiferromagnet in 4 of 7, gave moments to 7 of 18 that have no magnetic order, and made weak magnets' moments several times too large. Its competing phases and elements may have used any of our builds. Put on one zero, their energies agreed within 0.13 meV per atom in nine of ten, but about one magnetic run in fifty ended in another state."}, "notes": ["The moments are spins alone, and a site's is that within a sphere whose radius is about 0.4 of its atom's shortest bond.", "A label such as S1 counts that element's sites, in the structure's order.", "r²SCAN can give a metal moments that are too large, or that the real one lacks, and can choose the wrong order."], "caution": "Some of these results are doubtful; see the notes after them.", "values": {"magnetic_order": "antiferromagnetic", "kind_of_order_is_decided_in_this_method": false, "net_moment_μB_per_formula_unit": 0.0, "site_moments_μB": {"Cu": [0.28, -0.28], "S1": [0.15, -0.15], "S2": [0.08, -0.08]}, "list_of_orders": [{"order": "the ground state's order (spins opposed in none of the Cu–Cu pairs at 3.81 Å, none at 5.21 Å and all at 7.85 Å)", "energy_meV_per_magnetic_atom": -2.2}, {"order": "spins opposed in none of the Cu–Cu pairs at 3.81 Å, half at 5.21 Å and none at 7.85 Å", "energy_meV_per_magnetic_atom": -2.1}, {"order": "spins opposed in none of the Cu–Cu pairs at 3.81 Å, half at 5.21 Å and all at 7.85 Å", "energy_meV_per_magnetic_atom": -2.0}, {"order": "parallel spins", "energy_meV_per_magnetic_atom": 0}, {"order": "spins opposed in all of the Cu–Cu pairs at 3.81 Å, none at 5.21 Å and half at 7.85 Å", "energy_meV_per_magnetic_atom": 15.3}]}, "structure": {"cell": {"a": 3.809, "b": 15.226, "c": 10.112}, "sites": [["Cs", "4c", 0, 0.2611, 0.25], ["Cu", "4c", 0, 0.5419, 0.25], ["Sc", "4a", 0, 0, 0], ["S", "4c", 0, 0.9583, 0.25], ["S", "8f", 0, 0.3894, 0.5512]], "relaxed_in": "r²SCAN", "starting_structure": "a calculated one, made by putting other elements into a structure from the Materials Project or the Crystallography Open Database and relaxing it with the learned potential PET-OMat"}, "ground_state": {"method": "r²SCAN", "program": "dft", "energy_above_hull_meV_per_atom": 22}, "notes_on_the_results": {"notes": ["By their coarse meshes of k-points, the list's energies can be several meV off.", "The magnetic order is undecided, since the lowest states are too close to rank with confidence. One of them has a net moment of 0.8 μB per formula unit, and the values are for another. Spins are parallel out to 7.62 Å, and opposed in all of the Cu–Cu pairs at 7.85 Å and in all at 8.33 Å. The spins form alternating (012) layers, 2.4 Å apart.", "This is the lowest state found from 11 collinear starts. The list's distances and energies, per Cu, are from rougher runs with fewer k-points, on the structure relaxed from parallel spins. With the full k-points, and relaxed only where that promised a gain, this state lies 2.2 meV per Cu below parallel spins. Relaxing this order promised next to no gain, so its structure is the one to which the parallel start relaxed. The list leaves out further states, from 0.0 up."]}}